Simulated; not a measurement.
{"formula": "LaIr3AuB", "space_group": "P6/mmm", "property": "Mössbauer parameters", "of": {"nucleus": "197Au"}, "method": {"name": "r²SCAN", "program": "dft", "known_error": "Those of linear gold(I) were 11 to 38% too small, and those of square-planar gold(III) up to 1.9 mm/s off, most of all where the measured one is near zero."}, "notes": ["Spin–orbit coupling is left out, which can move the gradients at and beside Ir and Au. In our tests it moved some heavy elements' by next to nothing, and Bi's in Bi₂Se₃ by over half.", "The line was fitted to shifts from −1.47 to +2.45 mm/s, so one outside that range may be further off."], "structure": {"cell": {"a": 5.516, "c": 7.511}, "sites": [["La", "1a", 0, 0, 0], ["La", "1b", 0, 0, 0.5], ["Ir", "6i", 0.5, 0, 0.3039], ["Au", "2c", "1/3", "2/3", 0], ["B", "2d", "1/3", "2/3", 0.5]], "relaxed_in": "r²SCAN", "starting_structure": "a calculated one, made by putting other elements into a structure from the Materials Project or the Crystallography Open Database and relaxing it with the learned potential PET-OMat"}, "values": {"sites": {"Au": {"isomer_shift_mm_per_s": null, "quadrupole_splitting_mm_per_s": -2.66, "Vzz_1e21_V_per_m2": -25.1, "asymmetry": 0, "Vzz_axis": "along c"}}}, "ground_state": {"method": "r²SCAN", "program": "dft", "energy_above_hull_meV_per_atom": 21, "magnetic_order": "none"}, "notes_on_the_results": {"notes": ["The parameters are for atoms at rest. Velocities are for the γ ray of 77.3 keV. The splitting has the sign of eQVzz, for the ground level's tabulated quadrupole moment Q of +547 mb (Stone, IAEA, INDC(NDS)-0833, 2021).", "At Au the isomer shift comes out as +3.62 mm/s.", "By Löwdin's projections in the DFT code, Au's d orbitals hold 9.55 electrons, and dxy + dx²−y² − (dxz + dyz)/2 − dz² is +0.08, with z along the axis of Vzz. These counts move charge from anions to cations, so they compare only between sites with like neighbours, and to about 0.03 electron. A positive imbalance makes Vzz more positive, but uneven p orbitals, which aren't counted, often outweigh it.", "The isomer shift is against a source in Pt, from the density at the nucleus by a straight line that is fitted to the measured shifts of 12 sites. It misses those by nearly a fifth of their range, so the shift isn't given as a value."]}, "run_times": {"this_property": ["r²SCAN single point with electric field gradients (12 atoms, 1,296 k-points): 1.8 min on 4 vCPUs (Intel Xeon).", "r²SCAN single point with electric field gradients on a coarser k-mesh as a check (12 atoms, 567 k-points): 25 s on 4 vCPUs (Intel Xeon).", "r²SCAN single point (12 atoms, 567 k-points): 27 s on 4 vCPUs (AMD EPYC).", "Together these used 11 vCPU-minutes."]}}